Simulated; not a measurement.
{"property": "migration barrier of a dopant or an impurity", "host": "Rh", "host_structure": "fcc", "guest": "Ni", "defect": "Ni on a site of Rh, paired with a vacancy of Rh", "definition": "The highest point of the lowest path that was found on which the guest can travel without end in at least one direction, counted from the defect's lowest form (a form is a relaxed local minimum). As for diffusion in equilibrium, the path needn't pass through that form, though a guest that starts there has to get out of it first. Only paths on which the vacancy stays within 3.9 Å of the guest's site count, so the path has any way that the vacancy needs round the guest as well as their exchange. It leaves out the energy to form the vacancy.", "method": "Plane-wave PAW DFT in our DFT code, on the host's r²SCAN lattice, with the supercell fixed and all atoms free. Forms were relaxed from many starts and joined by climbing-image elastic bands, in r²SCAN at 420 eV, in 108 sites with 2×2×2 k-points. In all it took 7 relaxations and 8 bands in r²SCAN. r²SCAN's barrier is from single points on the deciding structures, at 520 eV with 4×4×4 k-points. It has no spin polarisation. There is no zero-point, thermal, spin–orbit or added dispersion term.", "known_errors": "r²SCAN missed 10 measured activation energies of solutes in Cu and Al by 0.23 eV on average (at worst 0.56 too low). No other host was checked. The search can miss a lower form or path. A second one, with other random starts and twice the effort, moved 3 of 97 barriers by over 0.1 eV. VASP, on the same structures, came within 0.02 eV of 18 r²SCAN barriers of closed-shell defects in hosts with a gap, on average, and 0.11 at worst.", "migration_barrier_eV": {"r2SCAN": 1.58}, "r2SCAN_barrier_is_for_travel": "in all three dimensions", "highest_hop_in_which_the_guest_moves": {"top_over_the_lowest_form_eV": {"r2SCAN": 1.2}, "top_over_its_own_lower_end_in_r2SCAN_as_relaxed_eV": 1.11}, "diffusion_by_thermal_vacancies": {"about": "The activation energy is the formation energy, less the binding (positive if they attract), plus the migration barrier, all in r²SCAN.", "r2SCAN_vacancy_formation_eV": 1.81, "r2SCAN_binding_of_the_lowest_pair_eV": -0.02, "r2SCAN_activation_energy_eV": 3.4}, "directions": {"about": "These are r²SCAN's as relaxed, and those by extent count from form A. Directions and planes are in the conventional cell, and stand for their equivalents, which together may span more dimensions than one path does. All but the lowest had a lighter search, and so are upper bounds.", "r2SCAN_barriers_by_extent_of_travel_eV": {"in all three dimensions": 1.46}}, "path": {"about": "Structures and energies here are r²SCAN's as relaxed, before the final single points, and energies count from form A. A letter stands for all of a form's copies by symmetry, and a hop may be taken either way. Up to five of the lowest forms are listed, with those on the path. Other atoms than those named may lie well off their sites.", "forms": {"A": {"r2SCAN_energy_eV": 0.0, "is": "Ni on a site of Rh, with a site of Rh empty 2.7 Å from its own. Nearest to the guest are 11 Rh at 2.63 to 2.71 Å."}, "B": {"r2SCAN_energy_eV": 0.0, "is": "Ni on a site of Rh, with a site of Rh empty 3.8 Å from its own. Nearest to the guest are 12 Rh at 2.66 to 2.68 Å."}}, "hops": [{"hop": 1, "between": ["A", "A"], "largest_moves": "Rh by 2.6 Å", "r2SCAN_energies_along_it_eV": [0.0, 0.35, 1.17, 1.46, 1.16, 0.35, 0.0], "is_the_highest": true}, {"hop": 2, "between": ["A", "A"], "largest_moves": "Ni by 2.6 Å", "r2SCAN_energies_along_it_eV": [0.0, 0.3, 0.9, 1.11, 0.9, 0.3, 0.0]}], "a_sequence_of_hops_that_repeats": [1, 2], "at_the_highest_saddle": "Nearest to the guest are 11 Rh at 2.38 to 2.86 Å."}, "r2SCAN_as_relaxed_by_sites_in_the_supercell_eV": {"108": 1.46}, "structures": {"about": "The cells are the host's r²SCAN ones. The atoms are those within 4.5 Å of the guest, in Å from it, as r²SCAN relaxed them. The saddle needn't lie beside the lowest form.", "space_group": "Fm-3m (225)", "conventional_cell_ang": [[3.8, 0.0, 0.0], [0.0, 3.8, 0.0], [0.0, 0.0, 3.8]], "supercell_ang": [[0.0, 0.0, 11.4], [11.4, 0.0, 0.0], [0.0, 11.4, 0.0]], "lowest_form": ["Ni 0.00 0.00 0.00", "Rh 1.86 0.01 1.85", "Rh 0.00 1.86 1.85", "Rh 1.86 0.00 -1.86", "Rh 0.00 1.86 -1.86", "Rh 1.86 -1.89 0.00", "Rh -1.90 1.86 0.00", "Rh -0.03 -1.91 1.88", "Rh -1.91 -0.03 1.88", "Rh -0.03 -1.91 -1.88", "Rh -1.91 -0.03 -1.88", "Rh -1.92 -1.92 0.00", "Rh 3.74 0.00 0.00", "Rh 0.00 3.74 0.00", "Rh -0.03 -0.02 3.79", "Rh -0.03 -0.02 -3.79", "Rh -0.03 -3.82 0.00", "Rh -3.82 -0.02 0.00"], "highest_saddle": ["Ni 0.00 0.00 0.00", "Rh 1.98 0.94 0.94", "Rh -1.73 -1.84 0.07", "Rh -1.73 0.07 -1.84", "Rh 0.17 -1.82 -1.82", "Rh -1.71 0.07 1.98", "Rh -1.71 1.98 0.07", "Rh 0.20 -1.77 1.97", "Rh 0.20 1.97 -1.77", "Rh 2.07 -1.72 0.13", "Rh 2.07 0.13 -1.72", "Rh 0.08 2.02 2.02", "Rh -3.61 0.08 0.08", "Rh 0.20 -3.71 0.08", "Rh 0.20 0.08 -3.71", "Rh 0.20 0.07 3.85", "Rh 0.20 3.85 0.07", "Rh 4.11 0.05 0.05", "Rh -3.61 -1.83 -1.83", "Rh -1.72 -3.72 -1.82", "Rh -1.72 -1.82 -3.72"]}, "warnings_in_any_run_including_those_set_aside": {"cutoff_below_recommended": "The cutoff of 420 eV is below the recommended 500 eV."}, "run_times": ["a stretch of the search, which is many r²SCAN relaxations and elastic bands, in our DFT code, 2 runs (107 atoms): 1,782 to 6,547 s each on 16 vCPUs (AMD EPYC).", "r²SCAN single point, at the higher cutoff and on the finer mesh, in our DFT code, 3 runs (107 atoms): 424 to 450 s each on 16 vCPUs (AMD EPYC).", "r²SCAN relaxation and single point of a cell without the pair, in our DFT code, 3 runs (107 to 108 atoms): 448 to 556 s each on 16 vCPUs (AMD EPYC)."]}